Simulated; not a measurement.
{"formula": "Ni2IrSb6", "space_group": "P-31m", "property": "Mössbauer parameters", "of": {"nucleus": "121Sb"}, "method": {"name": "r²SCAN", "program": "dft", "known_error": "In our tests its isomer shifts missed 16 measured ones by 0.5 mm/s on average, and its quadrupole couplings missed 83 measured ones of various elements, three of them Sb's, by 10% in the median."}, "notes": ["The parameters are for atoms at rest. Velocities are for the γ ray of 37.13 keV. The coupling is eQVzz, for the ground level's tabulated quadrupole moment Q of −543 mb (Stone, IAEA, INDC(NDS)-0833, 2021).", "The isomer shift is against InSb, from the density at the nucleus by a straight line that is fitted to the measured shifts of 16 sites. In our tests that line put InSb itself at +0.47 mm/s, and not at zero. How well it ranks similar crystals hasn't been tested.", "Spin–orbit coupling is left out, which can move the gradients at and beside Ir and Sb. In our tests it moved some heavy elements' by next to nothing, and Bi's in Bi₂Se₃ by over half."], "structure": {"cell": {"a": 6.668, "c": 5.042}, "sites": [["Ni", "2c", "1/3", "2/3", 0], ["Ir", "1b", 0, 0, 0.5], ["Sb", "6k", 0.3537, 0, 0.261]], "relaxed_in": "r²SCAN", "starting_structure": "a calculated one from the Alexandria database"}, "values": {"sites": {"Sb": {"isomer_shift_mm_per_s": -0.48, "quadrupole_coupling_mm_per_s": -8.23, "Vzz_1e21_V_per_m2": 18.8, "asymmetry": 0.27, "Vzz_axis": "at 72° to its shortest bond (to Ni)"}}}, "ground_state": {"method": "r²SCAN", "program": "dft", "energy_above_hull_meV_per_atom": 69, "magnetic_order": "none"}, "notes_on_the_results": {"notes": ["By Löwdin's projections, Sb's valence shell holds 1.73 s and 3.31 p electrons, of which the p orbital along the axis of Vzz holds 1.01 electrons, and the two across it 1.15 each on average. These counts move charge from anions to cations, so they compare only between sites with like neighbours, and to about 0.03 electron. In our tests an imbalance of under 0.2 electron followed the gradient poorly. In a few test crystals an s electron was worth about −19 mm/s of shift, and a p electron +1."]}, "run_times": {"this_property": ["r²SCAN single point with electric field gradients, 2 runs (9 atoms): 8 s (1,300 k-points) and 21 s (2,304 k-points) on 16 vCPUs (AMD EPYC).", "r²SCAN single point (9 atoms, 640 k-points): 30 s on 4 vCPUs (AMD EPYC).", "Together these used 9.7 vCPU-minutes."]}}